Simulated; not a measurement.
{"material": "amorphous Ge₂₂Sb₁₀Se₃₉Te₂₉", "nominal_atomic_percent": {"Ge": 22.0, "Sb": 10.0, "Se": 39.0, "Te": 29.0}, "how_its_cells_were_made": "A learned potential (a NEP) cooled 6 melts of about 100 atoms (starting temperature 1200 K) at 0.7 K/ps, under 0.3 GPa, and another, PET-MAD, annealed them. VASP, in r²SCAN+rVV10 without spin, then relaxed each glass's atoms and volume at 0 K. The melts were cooled under a load, which was chosen to bring six trial glasses near their measured densities. So fast a quench leaves more disorder than a real glass has, and the composition may really crystallise or unmix.", "cell": "Number 6 of 6. One cell's values scatter about the glass's.", "atoms_in_the_cell": {"Ge": 22, "Sb": 10, "Se": 39, "Te": 29}, "structure": {"method": "A learned potential's quench, last relaxed in r²SCAN+rVV10 by our DFT code.", "cubic_cell_side_angstrom": 14.69, "positions_angstrom": {"Ge": [[9.17, 12.46, 13.69], [4.22, 4.78, 1.44], [13.09, 8.59, 0.63], [4.08, 6.79, 4.25], [0.59, 6.75, 5.8], [12.76, 1.3, 4.39], [0.55, 14.17, 3.16], [7.47, 7.48, 12.15], [2.96, 0.55, 8.6], [9.54, 7.99, 9.2], [5.46, 2.66, 3.3], [7.65, 11.46, 6.37], [0.82, 6.2, 2.1], [10.66, 2.56, 6.93], [6.4, 3.65, 10.85], [4.12, 1.99, 13.8], [8.92, 2.18, 10.06], [12.94, 7.88, 8.34], [6.55, 9.63, 14.3], [12.36, 5.04, 0.92], [10.02, 13.98, 5.15], [9.97, 4.84, 3.41]], "Sb": [[3.23, 7.4, 7.95], [1.39, 3.21, 11.5], [8.14, 7.73, 5.81], [12.61, 0.99, 11.77], [4.68, 11.07, 2.5], [14.07, 7.13, 11.57], [0.47, 11.43, 10.25], [4.49, 11.86, 8.74], [3.44, 3.58, 6.19], [12.6, 11.76, 14.06]], "Se": [[1.3, 5.6, 7.74], [8.42, 3.31, 12.09], [14.65, 4.91, 0.34], [0.97, 5.03, 4.18], [5.06, 14.28, 7.95], [2.99, 6.81, 1.22], [10.42, 0.21, 7.32], [4.28, 10.14, 0.08], [0.23, 8.7, 9.52], [2.3, 8.45, 5.67], [3.2, 2.93, 2.52], [14.26, 1.62, 2.6], [13.17, 7.82, 5.97], [5.29, 4.03, 14.17], [7.43, 9.06, 8.82], [9.63, 6.36, 7.54], [13.55, 3.44, 12.05], [11.57, 12.2, 4.77], [6.8, 9.77, 11.94], [9.3, 10.03, 5.46], [10.84, 3.29, 9.19], [7.06, 2.77, 8.72], [11.36, 7.0, 0.1], [11.88, 10.4, 1.51], [14.16, 8.01, 2.7], [10.58, 0.96, 3.55], [7.22, 7.32, 14.51], [12.77, 5.84, 9.39], [7.74, 13.39, 4.94], [12.89, 2.94, 6.12], [14.3, 14.19, 12.99], [3.61, 2.97, 8.68], [11.34, 9.54, 8.92], [7.62, 13.81, 12.44], [1.81, 2.36, 13.94], [12.32, 4.61, 3.28], [6.09, 5.03, 2.98], [9.67, 7.02, 11.39], [5.45, 1.98, 5.54]], "Te": [[5.64, 6.15, 10.79], [5.88, 8.65, 3.32], [1.61, 14.22, 11.06], [0.26, 9.26, 13.6], [11.16, 2.97, 14.67], [9.23, 14.26, 10.49], [5.16, 10.64, 6.23], [2.01, 6.03, 11.64], [3.47, 12.6, 12.42], [8.89, 3.98, 1.17], [1.78, 11.82, 7.79], [1.91, 10.65, 3.01], [0.94, 12.49, 1.22], [7.99, 11.26, 1.01], [13.66, 13.61, 5.41], [9.54, 7.36, 3.39], [12.73, 12.72, 8.9], [10.56, 10.86, 12.24], [2.88, 14.45, 4.31], [5.3, 5.93, 6.68], [4.91, 1.54, 11.39], [8.79, 3.68, 5.46], [2.89, 10.03, 11.45], [13.68, 0.61, 9.18], [10.9, 13.94, 0.17], [6.84, 1.07, 1.71], [8.05, 11.61, 8.99], [4.65, 14.57, 0.62], [1.51, 1.1, 6.27]]}}, "density": {"method": "The volume that VASP's r²SCAN+rVV10 gave after the learned potential's quench.", "known_error": "It was about 4% under the measured density in 32 chalcogenide glasses and films.", "g_per_cm3": 5.03}, "thermal_conductivity": {"method": "Calculated by the harmonic theory of Allen and Feldman, in r²SCAN+rVV10 without spin, by our plane-wave PAW DFT code. That relaxed the cell's atoms again at its volume, to 0.003 eV/Å, and found its force constants by perturbation theory, at 300 eV and Γ. They were interpolated to 4×4×4 wavevectors, with the long-ranged forces of the Born charges. A mode's diffusivity sums its couplings to the others by the heat flux, and we gave that sum's delta function a Gaussian's standard deviation of 0.34 meV, which is four spacings of the lower half of the modes. The modes have Bose–Einstein statistics, and the structure is frozen at every temperature. Anharmonicity, the long free paths of sound waves, any electrons' heat and a film's interfaces are left out.", "known_error": "It usually reads low, and it failed its check on changes. For about 35 chalcogenide glasses and films at room temperature, it gave a median of about 0.75 of the measured value, and 0.6 to 1.15 for eight in ten. Most bulk selenides read about 0.7, as did Ge₂Sb₂Te₅, the best-measured film, while one laboratory's films and two Te-rich glasses mostly read high. It followed the changes among bulk Ge–Ga–Se glasses, but among like tellurides it did worse than assuming none. Other temperatures are unchecked, and many such glasses soften or crystallise below 600 K.", "at_300_k_w_per_m_k": 0.131, "along_x_y_and_z_at_300_k_w_per_m_k": [0.128, 0.138, 0.128], "by_temperature_w_per_m_k": {"100 K": 0.122, "150 K": 0.127, "200 K": 0.129, "250 K": 0.13, "300 K": 0.131, "400 K": 0.132, "500 K": 0.132, "600 K": 0.132}}, "dielectric_response": {"method": "Perturbation theory in r²SCAN+rVV10 by our DFT code, on one shifted k-point, with the ions' part from the harmonic modes at Γ. One soft mode can dominate that part in a cell.", "known_error": "These weren't checked against measurements, and defect levels in a quenched cell's gap can inflate them. In 99 chalcogenide cells the electronic constant was a median 6% above that of a method in VASP, and the static one 9%. In this cell, the program warned that the k-points may be too few for this response.", "electronic_dielectric_constant": 11.0, "static_dielectric_constant": 17.8, "mean_born_charges_e": {"Ge": 2.46, "Sb": 2.97, "Se": -1.52, "Te": -0.85}}, "run_times": ["r²SCAN+rVV10 relaxation, perturbation theory with a field and Allen–Feldman sums in our DFT code (100 atoms): 1,213 s on 16 vCPUs (AMD EPYC)."]}